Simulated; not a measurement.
{"formula": "Sc6WO12", "space_group": "R-3", "property": "vacancy", "of": {"defect": "Sc vacancy", "charge": 0}, "method": {"name": "r²SCAN supercell, relaxed in a fixed cell", "program": "dft", "known_error": "In 25 pure metals the vacancy's energy was 0.3 eV from the measured one on average and up to 1.1 eV off, and five vacancies other than O's in compounds with a gap were 0.2 to 1.1 eV too low; no alloy or metallic compound was checked, and of magnetic compounds only two oxides, whose O vacancies were 0.3 and 0.9 eV too high."}, "notes": ["It is in a supercell of 114 atoms that repeats every 11.1 Å.", "In the compound the chemical potential of Sc is at most its element's, and wherever it is lower, the vacancy costs less by as much.", "Only the neutral defect was calculated, though in a crystal with a gap a charged one may cost less.", "The values leave out spin–orbit coupling.", "The remaining notes are on the crystal's structure and ground state.", "In a wide-gap oxide of Ti, V, Nb, Ta, Mo or W, the gap in r²SCAN is typically 0 to 15% below the measured edge of absorption, by our tests."], "caution": "Some of these results are doubtful; see the notes after them.", "values": {"formation_energy_with_its_atom_put_in_its_element_eV": 13.12, "the_same_with_no_atom_moved_eV": 15.49, "element_as": "hcp Sc (space group P6_3/mmc, ferromagnetic in r²SCAN, unlike the real metal; the moments lower that metal by about 40 meV per Sc atom)", "change_of_net_moment_muB": 1.0}, "structure": {"cell": {"a": 9.242, "c": 8.728}, "sites": [["Sc", "18f", 0.0331, 0.2498, 0.639], ["W", "3a", 0, 0, 0], ["O", "18f", 0.0243, 0.1848, 0.8796], ["O", "18f", 0.0242, 0.2169, 0.3945]], "relaxed_in": "r²SCAN", "starting_structure": "a calculated one from the Materials Cloud three-dimensional crystals database, as copied in the data set Massive Atomic Diversity"}, "ground_state": {"method": "r²SCAN", "program": "dft", "energy_above_hull_meV_per_atom": 0, "magnetic_order": "none"}, "notes_on_the_results": {"notes": ["Relaxing moves the nearest atoms: 6 O by between 0.61 Å inwards and 0.29 Å outwards. That counts only the distance from the site, and the whole move is up to 1.12 Å. The distances that shorten by 0.4 Å or more, to under 3.6 Å, are 2 O–Sc from 2.70 to 2.20 Å, 1 O–O from 2.65 to 1.33 Å, 2 O–Sc from 4.11 to 3.19 Å, 1 O–O from 3.30 to 2.80 Å, 1 O–O from 3.58 to 3.03 Å and 1 O–O from 4.10 to 3.56 Å.", "The crystal's gap in r²SCAN is 3.63 eV, and the vacancy leaves 1.0 empty states in it, about 1.4 eV above the valence band. Its filled levels lie up to about 0.2 eV above the valence band.", "Many real oxides, nitrides and halides trap a hole on one or two anions beside a cation's vacancy, and a functional without exact exchange tends to spread it. So such a vacancy's empty levels may lie much deeper in the gap, and nothing here shows that it is a shallow acceptor.", "A learned potential (PET-OMat) gave DFT its first guess. It also pushed the atoms around this vacancy to look for other minima, and the lowest that it reached in that way led DFT to the form that counts. Such a search can miss a still lower one. Four further starting structures for DFT had a new bond between two of the vacancy's anions. Those gave no clearly lower form. Also relaxed: the same site from a starting structure with bonded anions, 0.53 eV higher (its largest move is O's 1.11 Å and its shortest new contact is O–O at 1.33 Å); the same site from a starting structure with bonded anions, 0.69 eV higher (its largest move is O's 0.99 Å, its shortest new contact is O–O at 1.32 Å and its highest filled level lies about 0.6 eV above the valence band); the same site from a starting structure with bonded anions, 0.72 eV higher (its largest move is O's 1.24 Å and its shortest new contact is O–O at 1.34 Å); the same site from its first guess, 1.24 eV higher."]}, "run_times": {"this_property": ["The learned potential PET-OMat, relaxations of a supercell with a vacancy (113 atoms, 1 defect position): 2.3 min on 16 vCPUs (AMD EPYC).", "r²SCAN relaxation in a fixed cell, 13 runs (4 k-points): from 52 s (114 atoms, 6 steps) to 2.2 min (113 atoms, spin-polarised, 11 steps) on 16 vCPUs (AMD EPYC), summing to 19 min.", "r²SCAN single point, 14 runs (113 atoms, spin-polarised): from 42 s (4 k-points) to 2.5 min (12 k-points) on 16 vCPUs, summing to 14 min.", "r²SCAN single point, 2 runs (19 atoms): 5 s (24 k-points) and 8 s (72 k-points) on 4 vCPUs (AMD EPYC).", "Together these used 9.6 vCPU-hours.", "Its runs, timed or not, include those on the perfect crystal, but not any shared ones behind its element's energy."]}}